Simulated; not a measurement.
{"formula": "Ba2TiS4", "space_group": "P2_1/m", "property": "point defect", "of": {"defect": "S vacancy", "site": ["S", "4f", -0.0097, 0.0059, 0.7241]}, "method": {"name": "DD-RSH-CAM supercell at one k-point, with the atoms held where r²SCAN+rVV10 left them after a search in PBEsol, and corrected for its size", "program": "VASP 6.6.1, with our DFT code for the band gap and the permittivities, and pydefect 0.10.1 for the correction", "known_error": "Seven anion vacancies' levels were 0.2 eV from measured ones on average."}, "notes": ["VASP then ran DD-RSH-CAM on three of the defect's structures and on the perfect cell, with the atoms held. Those are the states that were stable in r²SCAN or might become so, and the hybrid hasn't tested any other charge. The valence-band top is the perfect cell's highest level, moved by r²SCAN's step from its k-point to the true top, and the gap of 4.0 eV is DD-RSH-CAM's by our DFT code. DD-RSH-CAM's share of exact exchange falls from 100% at short range to 20% at long range, which is the inverse of the crystal's electronic permittivity, and is half way between at 0.4 Å. Where a band edge is made of d levels whose shell isn't full, DD-RSH-CAM's gap can be far too wide: by 1 to 3 eV in the monoxides from MnO to NiO (Liu et al., 2020, J. Phys.: Condens. Matter 32, 015502). In our tests it is 0.7 eV too wide in TiO₂, whose shell is empty, and in LiCoO₂, whose cobalt has no moment, it is 6.5 eV where HSE06 gives 4.2.", "Only the nearest neighbours are listed, so longer bonds may be left out.", "The remaining notes are on the crystal's structure and ground state.", "The gap in r²SCAN+rVV10 is typically 20 to 30% too narrow, by our tests."], "caution": "Some of these results are doubtful; see the notes after them.", "structure": {"cell": {"a": 6.809, "b": 6.763, "c": 8.972, "beta": 109.54}, "sites": [["Ba", "2e", 0.2054, 0.25, 0.0388], ["Ba", "2e", 0.299, 0.25, 0.5794], ["Ti", "2e", 0.791, 0.25, 0.2116], ["S", "2e", 0.5777, 0.25, 0.3582], ["S", "2e", 0.63, 0.25, 0.9462], ["S", "4f", -0.0097, 0.0059, 0.7241]], "relaxed_in": "r²SCAN+rVV10", "starting_structure": "a calculated one from the Alexandria database"}, "values": {"host_band_gap_eV": 4.01, "stable_charges": [2, 1, 0], "further_charges_may_be_stable": true, "transition_levels": [{"charges": "+2/+1", "above_valence_band_eV": 1.71, "below_conduction_band_eV": 2.29}, {"charges": "+1/0", "above_valence_band_eV": 3.14, "below_conduction_band_eV": 0.87}]}, "ground_state": {"method": "r²SCAN+rVV10", "program": "our DFT code", "energy_above_hull_meV_per_atom": 0, "magnetic_order": "none"}, "notes_on_the_results": {"notes": ["Charges from +2 to 0 were calculated, in a supercell of 56 atoms whose images lie 11.5 Å apart. There, at one mean-value k-point, away from Γ, VASP relaxed eight defect structures with PBEsol, and then, with r²SCAN+rVV10, the best at each charge that the defect held. A relaxation stops, often at its first step in the second functional, once it is predicted to gain under 4 meV more in the first or 8 meV in the second, and that gain is counted. One that runs out of steps may have up to 50 meV left. The size correction (after Kumagai and Oba) uses a static permittivity of 9.8 to 15.8 by axis. Of three sites it is on the one that is lowest at a charge of +2, by 0.17 and 1.31 eV in PBEsol. Its other charges were started only there, and on another site its levels may differ.", "As the Fermi level rises through the gap, the defect's charge goes from +2 to +1, then 0. (+2/+1) lies 1.71 eV above the valence-band top and 2.29 eV below the conduction-band bottom. (+1/0) lies 3.14 eV above the valence-band top and 0.87 eV below the conduction-band bottom. No negative state was found to be stable in the gap.", "Counting from the valence-band top, the study from r²SCAN+rVV10's energies, in HSE06's gap of 3.3 eV, has (+2/+1) at 1.52 eV; (+1/0) at 2.49 eV. That puts (+2/+1) 1.78 eV and (+1/0) 0.81 eV below HSE06's conduction-band bottom.", "At a charge of +2, one S atom nearby moves 1.8 Å, to lie between two empty sites, and then has 2 Ti at 2.39 to 2.42 Å and 2 Ba at 3.21 Å, while one other S atom moves 1.1 Å towards the site. At a charge of +1, with one unpaired electron and 85% of the atoms' spin on one Ti, its nearest Ti (at first 2.23 Å away) moves about 0.15 Å outwards. At a charge of 0, its nearest Ti (at first 2.23 Å away) moves about 0.15 Å outwards.", "No run was made at a negative charge, since the search stops where PBEsol shows no level of the defect's own for more electrons, so such a state isn't ruled out.", "Another form of this crystal is 3 meV per atom lower, so this one may be unstable to a distortion that this supercell can't hold."]}, "run_times": {"this_property": ["Our DFT code, r²SCAN DFPT permittivity and Born charges with their ground state (14 atoms, 40 k-points, further k-points of its own for the field's response): 24 s on 16 vCPUs (AMD EPYC).", "Our DFT code, RPA@r²SCAN dielectric matrix at one q-point with its ground state (14 atoms, 2 k-points, 1,624 empty bands, 150 eV screening cutoff): 98 s on 16 vCPUs (Intel Xeon).", "Our DFT code, DD-RSH-CAM single point (14 atoms, 24 k-points): 2.1 min on 16 vCPUs (Intel Xeon).", "Our DFT code, DD-RSH-CAM's screened stand-in single point with band energies (14 atoms, 24 k-points, bands at 3 k-points): 4.3 min on 16 vCPUs (Intel Xeon).", "Our DFT code, r²SCAN single point, 2 runs (14 atoms): 12 s (24 k-points) and 25 s (96 k-points) on 4 vCPUs (AMD EPYC).", "Our DFT code, r²SCAN single point with band energies, 3 runs (14 atoms, 24 k-points): from 9 s (bands at 50 k-points) to 17 s (bands at 86 k-points) on 16 vCPUs (AMD EPYC), summing to 36 s.", "Our DFT code, r²SCAN single point with band energies (14 atoms, 24 k-points, bands at 10 k-points): 15 s on 4 vCPUs (AMD EPYC).", "Our DFT code, HSE06 single point with band energies (14 atoms, 24 k-points, bands at 3 k-points): 2.7 min on 16 vCPUs (AMD EPYC).", "Our DFT code, r²SCAN single point with band energies (14 atoms, 72 k-points, bands at 4 k-points): 21 s on 4 vCPUs (Intel Xeon).", "Our DFT code, r²SCAN DFPT Γ-point phonons, permittivity and Born charges with their ground state (14 atoms, 40 k-points, further k-points of its own for the field's response): 42 s on 16 vCPUs (AMD EPYC).", "pydefect, finite-size charge corrections, 10 runs: 2 s each on 4 vCPUs, summing to 20 s.", "Its runs, timed or not, include those on the perfect crystal, and the semilocal search for the defect's structures."]}}